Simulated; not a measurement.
{"formula": "LaP", "space_group": "Fm-3m", "property": "a calculation that gave no result", "of": "an insulator's quasiparticle gap, as photoemission measures it", "method": {"name": "G₀W₀, starting from the crystal as relaxed in r²SCAN", "program": "dft", "settings": {"start": "r²SCAN"}, "in_general": "One step of many-body perturbation theory corrects a starting functional's band edges for screened exchange and correlation. Excitons, phonons and spin–orbit coupling, which usually lower absorption edges, are left out. Started from r²SCAN it averaged 0.1 eV above 24 simple solids' measured gaps, and started from HSE06 0.3, scattering by 0.2. From r²SCAN, shallow filled d levels left gaps too narrow, by 1.4 eV in CuCl and 0.5 in ZnO, probably partly because our basis is incomplete. The DFT code calculates the quasiparticle levels. Our own scripts extrapolate them in plane waves and k-points, interpolate the corrections onto the crystal's denser bands, and for heavy atoms may estimate spin–orbit coupling from its effect in r²SCAN."}, "notes": ["Its times may leave out other runs that it had begun."], "structure": {"cell": {"a": 6.071}, "sites": [["La", "4a", 0, 0, 0], ["P", "4b", 0.5, 0.5, 0.5]], "relaxed_in": "r²SCAN", "starting_structure": "a measured one from the Crystallography Open Database"}, "notes_on_the_results": {"notes": ["The basis couldn't be extrapolated, since the starting functional has too narrow a gap, or doesn't converge, on the coarser k-meshes to which we limit that step. It counts as no value, but on 512 k-points and with nothing extrapolated, the start's gap was 0.10 eV, and G₀W₀'s was −0.19."]}, "run_times": {"this_calculation": ["G₀W₀@r²SCAN quasiparticle energies with their ground state, 3 runs (2 atoms, 135 bands, 100 eV screening cutoff): from 7 s (4×4×4 k-mesh) to 3.3 min (8×8×8 k-mesh) on 4 vCPUs (AMD EPYC), summing to 3.9 min.", "r²SCAN ground state for G₀W₀, unfinished (2 atoms, 2×2×2 k-mesh): 2 s on 4 vCPUs (AMD EPYC).", "Together these used 16 vCPU-minutes."]}}